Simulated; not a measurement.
{"formula": "Cu2O(SeO3)", "space_group": "P2_1/c", "property": "refractive index and optical absorption", "method": {"name": "r²SCAN by independent particles, moved to HSE06's gap, without excitons, local fields, phonons or spin–orbit coupling", "program": "dft", "known_error": "We have no test on magnets, and in our tests on 54 other crystals with direct gaps over 1.2 eV, it missed the refractive index measured below the gap by 3% on average."}, "notes": ["The onsets share the error of HSE06's gap. In our tests on nine magnetic oxides of copper, HSE06's gap was always wider than the measured one, by 1.4 eV on average.", "Coordinates of k are in the reciprocal axes of the conventional cell.", "The remaining notes are on the crystal's structure and ground state.", "r²SCAN can choose the wrong magnetic order, or give one to a crystal that really has none."], "caution": "Some of these results are doubtful; see the notes after them.", "values": {"refractive_index_at_long_wavelengths": 2.03, "electronic_permittivity": 4.1, "refractive_index_at_589_nm": 2.09, "refractive_index_at_589_nm_by_polarisation": {"at 19° from c": 2.08, "along b": 2.1, "at 19° from a": 2.11}, "birefringence_at_long_wavelengths": 0.032, "birefringence_at_589_nm": 0.037, "abbe_number": 19, "onset_of_direct_absorption_at_1_per_μm_eV": 3.58, "onset_above_band_gap_eV": 0.12, "onset_of_direct_absorption_at_10_per_μm_eV": 3.85, "direct_absorption_at_589_nm_per_μm": 0, "efficiency_of_an_ideal_solar_cell_0.5_μm_thick_by_direct_absorption_percent": 0.9}, "structure": {"cell": {"a": 6.98, "b": 5.97, "c": 10.757, "beta": 128.04}, "sites": [["Cu", "2a", 0, 0, 0], ["Cu", "2b", 0.5, 0, 0], ["Cu", "4e", 0.0063, 0.2039, 0.2582], ["Se", "4e", 0.3334, 0.5769, 0.0972], ["O", "4e", 0.0884, 0.5626, 0.8974], ["O", "4e", 0.1526, 0.0331, 0.8996], ["O", "4e", 0.2357, 0.7162, 0.6551], ["O", "4e", 0.4534, 0.2142, 0.4022]], "relaxed_in": "r²SCAN", "starting_structure": "a calculated one from the Materials Project"}, "ground_state": {"method": "r²SCAN", "program": "dft", "energy_above_hull_meV_per_atom": 0, "magnetic_order": "antiferromagnetic"}, "notes_on_the_results": {"notes": ["Every transition is moved up by 2.33 eV, which makes the least direct gap 3.56 eV, as in HSE06. The band gap in HSE06 is 3.46 eV, and without phonons nothing is absorbed between the two.", "The transition across r²SCAN's least direct gap, at the zone-boundary point k = (0, 0, 0.5), is forbidden or nearly so: its Kane energy 2|p|²/m is under 0.01 eV. No transition at that point up to 3.0 eV higher has a mean Kane energy of 1 eV.", "The polarisations' onsets lie close together: their spread, from where one reaches 1 per μm to where all do, is 0.04 eV.", "Up to 11 eV, the mean ε₂, smoothed, has peaks of 3.0 at 4.1 eV and 3.0 at 5.2 eV.", "The shift exceeds the gap that it corrects, so the strength of the absorption near the edge is uncertain. Where that absorption is strong, the index is uncertain too, even at long wavelengths. In a magnet one shift for all transitions is crude, and those within an ion's own shell, which colour many such crystals, are missing.", "The remaining notes are on the crystal's structure and ground state.", "Without a U, the gap in r²SCAN of a compound with moments on an open d shell can be several times too narrow."]}, "run_times": {"this_property": ["HSE06 single point with band energies (28 atoms, 24 k-points, bands at 2 k-points, spin-polarised): 1.8 min on 16 vCPUs (AMD EPYC).", "r²SCAN single point with independent-particle optics, 2 runs (28 atoms, 120 k-points, spin-polarised): 2.0 min (1 k-point for the optics, 36 empty bands) and 50 min (79 empty bands) on 16 vCPUs (AMD EPYC).", "Together these used 14 vCPU-hours."]}}